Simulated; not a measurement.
{"formula": "Ag(C4H4N2)(NO2)", "space_group": "C2/c", "property": "Bader charges", "method": {"name": "r²SCAN+rVV10, with Bader's analysis of the density", "program": "our DFT code", "known_error": "In our tests on over 100 crystals, our DFT code's and VASP's mean charges of an element differed by 0.01 e in the median, and by about 0.3 e at most, in perchlorates, where our DFT code's match a calculation with all the electrons."}, "notes": ["Sites are numbered by element in the order of the structure's list, and are given only where an element's atoms differ by 0.05 e or more.", "A Bader charge is not an oxidation state: in a salt it's usually smaller, and in an alloy it also counts how the atoms share the space.", "Our own script averages the atoms' charges, and gives any maximum of the density on a bond between two like atoms of a non-metal or metalloid to those atoms.", "The remaining notes are on the crystal's structure and ground state.", "Another structure of this formula may hold other molecules, as an isomer does, and then isn't a form of the same compound.", "r²SCAN+rVV10 puts Cu's and Ag's filled d levels too high, so such a compound's gap is typically 0.6 to 1.1 eV too narrow, and can close."], "caution": "The crystal's structure or ground state is in some doubt; see the notes after the results.", "structure": {"cell": {"a": 12.072, "b": 7.891, "c": 6.026, "beta": 96.54}, "sites": [["Ag", "4e", 0, 0.035, 0.25], ["C", "8f", 0.1676, 0.335, 0.3814], ["C", "8f", 0.242, 0.0815, 0.5049], ["O", "8f", 0.0736, 0.2503, 0.8648], ["N", "4e", 0, 0.6651, 0.25], ["N", "8f", 0.1598, 0.1663, 0.3865], ["H", "8f", 0.101, 0.4051, 0.2865], ["H", "8f", 0.2359, 0.0554, 0.0088]], "relaxed_in": "r²SCAN+rVV10", "starting_structure": "a measured one from the Crystallography Open Database"}, "values": {"mean_charges_e": {"Ag": 0.61, "C": 0.55, "O": -0.63, "N": -0.7, "H": 0.13}, "charges_of_unlike_sites_e": {"N1": 0.48, "N2": -1.28}, "mean_basin_volumes_Å3": {"Ag": 19.2, "C": 9.0, "O": 14.9, "N": 12.0, "H": 5.4}}, "ground_state": {"method": "r²SCAN+rVV10", "program": "our DFT code", "energy_above_hull_meV_per_atom": 469, "magnetic_order": "none"}, "notes_on_the_results": {"notes": ["The remaining notes are on the crystal's structure and ground state.", "Its volume ends 7% smaller than in the measured structure from which it began.", "Another structure of this formula, a measured one (COD 7201960) in space group Pca2_1, lies 219 meV per atom below the crystal."]}, "run_times": {"this_property": ["Our DFT code, r²SCAN+rVV10 single point with Bader charges (28 atoms, 126 k-points): 16 s on 16 vCPUs (AMD EPYC)."]}}